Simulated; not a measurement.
{"formula": "AgGaSe2", "space_group": "I-42d", "property": "the electronic permittivity and Born charges in a chosen functional, on the same structure", "method": {"name": "the electrons' response, starting from the crystal as relaxed in r²SCAN", "program": "our DFT code", "settings": {"functional": "r2scan"}, "run_in": "r²SCAN", "as_run": ["Our DFT code calculated the response to a field by perturbation theory in r²SCAN, on the structure from r²SCAN."], "by_quantity": ["birefringence: r²SCAN, on the structure from r²SCAN, of the electrons alone, at long wavelengths; in size", "electronic permittivity: r²SCAN, on the structure from r²SCAN", "refractive index: r²SCAN, on the structure from r²SCAN, of the electrons alone, at long wavelengths"], "in_general": "Perturbation theory in the chosen functional, with no U, gives the electrons' response to a uniform field, with local fields and exchange and correlation. The structure and magnetic order stay the ground state's, so a difference between functionals is the electrons' alone. Against about 20 crystals' measurements, the mean permittivity in PBEsol was typically 10% high, in r²SCAN 4% high and in HSE06 2% off, more at narrow gaps. Our DFT code, or in a repeat VASP, gives the permittivity and the Born charges, and our own scripts impose the crystal's symmetry and the charges' sum rule, and take square roots for the indices."}, "notes": ["Our DFT code calculated the response to a field by perturbation theory in r²SCAN, on the structure from r²SCAN."], "values": {"electronic_permittivity_in_r²SCAN": 7.77, "refractive_index_in_r²SCAN": 2.787, "birefringence_in_r²SCAN": 0.02}, "structure": {"cell": {"a": 6.016, "c": 10.995}, "sites": [["Ag", "4a", 0, 0, 0], ["Ga", "4b", 0, 0, 0.5], ["Se", "8d", 0.2823, 0.25, 0.125]], "relaxed_in": "r²SCAN", "starting_structure": "a measured one from the Crystallography Open Database"}, "notes_on_the_results": {"notes": ["Electronic permittivity ε∞, with the ions held: 7.81 in the plane of a and b and 7.69 along c, with a mean of 7.77. Well below the gap and above the vibrations, the mean gives a refractive index of 2.787, and the birefringence is 0.020, with the lower index for a field along c.", "Born charges in e, as means over directions: Ag +1.20, Ga +2.72, Se −1.96 (principal values −2.83, −1.73 and −1.32)."]}, "run_times": {"this_calculation": ["Our DFT code, r²SCAN single point (8 atoms, 5×5×5 k-mesh): 23 s on 4 vCPUs (Intel Xeon).", "Our DFT code, r²SCAN DFPT permittivity and Born charges with their ground state (8 atoms, 5×5×5 k-mesh, 10×10×10 k-mesh for the field's response in a reduced basis): 9.0 min on 16 vCPUs (Intel Xeon).", "Together these used 2.4 vCPU-hours."]}}